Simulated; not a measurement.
{"formula": "NiCrCl6", "space_group": "P-31m", "property": "orbital make-up of the electronic states", "method": {"name": "r²SCAN+U+rVV10 (U = 2.4 eV on Ni and 1 eV on Cr), with Löwdin's projections of the states", "program": "our DFT code", "known_error": "In our tests on eleven compounds of Cr to Ni, VASP's U, which acts on other orbitals than our DFT code's, gave the d states 1 to 9 points more of the valence edge, in one made the lowest empty state another band's, and moved the d states' centre up by up to 0.4 eV and the anion's p down by up to 0.6 in the five where those were compared, while another choice of orbitals often changes a share by 10 to 60% of itself."}, "notes": ["Our DFT code projects the states on free atoms' orbitals, made orthogonal by Löwdin's method, and our own script averages over energy, so counts and shares are approximate.", "A shell's centre is the mean energy of the middle 80% of its filled states, over all its element's atoms, and its marks are the means around their 10% and 90% points. Its count includes its share of the bonds, so a formally empty shell has one too.", "Energies are from the Fermi level, and states are counted down to −12 eV, or −17 for Cr 3d and Cl 3p. A shell may have gaps between its marks, so its centre is a mean and needn't be a level. Weight in a distant band can pull a mark far out, and the centre too.", "The U lowers the filled states of the shell that it acts on and raises the empty ones, so these figures depend on its size.", "Densities of states are of both spins, and are converged to about 5%, except beside narrow peaks and in dips. Those at the Fermi level are averaged over about 0.1 eV, so beside a steep edge they take in its tail.", "The rest of the states lies in shells that aren't named, such as most elements' outer s, or in no orbital, as between the atoms. Most metals' empty p shells aren't projected on, so their neighbours' counts and shares take in part of that weight.", "The remaining notes are on the crystal's structure and ground state.", "r²SCAN+U+rVV10 can choose the wrong magnetic order, or give one to a crystal that really has none."], "caution": "The crystal's structure or ground state is in some doubt; see the notes after the results.", "structure": {"cell": {"a": 5.965, "c": 5.782}, "sites": [["Ni", "1a", 0, 0, 0], ["Cr", "1b", 0, 0, 0.5], ["Cl", "6k", 0.307, 0, 0.2514]], "relaxed_in": "r²SCAN+U+rVV10 (U = 2.4 eV on Ni and 1 eV on Cr)", "starting_structure": "a calculated one from the Alexandria database"}, "values": {"filled_shells": {"Ni 3d": {"electrons_per_atom": 8.3, "centre_eV": -3.44, "lower_mark_eV": -5.1, "upper_mark_eV": -1.5}, "Cr 3d": {"electrons_per_atom": 4.5, "centre_eV": -2.35, "lower_mark_eV": null, "upper_mark_eV": -0.5}, "Cl 3p": {"electrons_per_atom": 5.4, "centre_eV": -2.1, "lower_mark_eV": -4.2, "upper_mark_eV": -0.5}}, "states_at_the_fermi_level_per_eV_per_atom": 0.55, "mean_states_per_eV_per_atom_in_ranges_from_the_fermi_level": {"−1.5 to 0 eV": 1.29, "−0.3 to 0 eV": 0.89, "0 to 0.3 eV": 0.39, "0 to 1.5 eV": 0.084}, "shares_at_the_fermi_level_percent": {"Cl 3p": 77, "Ni 3d": 12, "Cr 3d": 10, "the rest": 1}, "states_at_the_fermi_level_per_eV_per_atom_of_its_element": {"Ni 3d": 0.51, "Cr 3d": 0.44, "Cl 3p": 0.56}}, "ground_state": {"method": "r²SCAN+U+rVV10", "program": "our DFT code", "energy_above_hull_meV_per_atom": 123, "magnetic_order": "ferromagnetic", "kind_of_order_is_decided_in_this_method": false}, "notes_on_the_results": {"notes": ["Part of Cr 3d lies far down, among the s bands, which pull its lower mark down to −5.8 eV, so that isn't given as a value.", "Within 1.5 eV of the Fermi level the density of states, per eV and atom and averaged over about 0.1 eV, is highest (1.89) at −0.85 eV. It stays above half of that from −1.58 to −0.18 eV, which reaches beyond those 1.5 eV. Within 1.5 eV of the Fermi level it is lowest (0.000) at +1.45 eV.", "The remaining notes are on the crystal's structure and ground state.", "The magnetic order is undecided, since the lowest states are too close to rank with confidence.", "The Ni ions lie on a symmetry axis and, by a rough count from the net moment, may have their d level partly filled. Uniform strains that split it led to no clearly lower state, but no run started from a Jahn–Teller distortion that alternates from ion to ion. So r²SCAN+U+rVV10 could have missed a gap that needs such a distortion, or an order of the orbitals or charges.", "The electrons with a U may settle in several states, and this is the lowest that a search found in this cell.", "The crystal comes out as a metal with its U, which suits insulators: a U favours moments, and an order of charges or orbitals that would open a gap can be missed."]}, "run_times": {"this_property": ["Our DFT code, r²SCAN+U+rVV10 single point with density of states (8 atoms, 294 k-points, 2,028-point k-mesh for the density of states, spin-polarised): 43 s on 16 vCPUs (Intel Xeon)."]}}